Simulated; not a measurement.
{"formula": "ZnBe3Se4", "space_group": "P-43m", "property": "self-trapping of a carrier as a small polaron", "of": {"carrier": "electron"}, "method": {"name": "r²SCAN supercell at one k-point, searched from several distortions in PBEsol, with the carrier's self-interaction avoided by taking its energy from an orbital of the distorted, neutral cell and its forces from a run with a twentieth of it", "program": "VASP 6.6.1, with our DFT code for the permittivities", "known_error": "In 34 cases in oxides and halides, of which only three were free holes, it agreed with measurement on whether a carrier traps itself."}, "notes": ["A starting distortion around a single atom was calculated for Be and Zn, and for no other element.", "The remaining notes are on the crystal's structure and ground state.", "The gap in r²SCAN is typically 20 to 30% too narrow, by our tests."], "structure": {"cell": {"a": 5.293}, "sites": [["Zn", "1a", 0, 0, 0], ["Be", "3c", 0, 0.5, 0.5], ["Se", "4e", 0.2618, 0.2618, 0.2618]], "relaxed_in": "r²SCAN", "starting_structure": "a calculated one, made by putting other elements into a structure from the Materials Project or the Crystallography Open Database and relaxing it with the learned potential PET-OMat"}, "values": {"trapping_energy_eV": 0.0}, "ground_state": {"method": "r²SCAN", "program": "our DFT code", "energy_above_hull_meV_per_atom": 25, "magnetic_order": "none"}, "notes_on_the_results": {"notes": ["The supercell has 64 atoms, and its images lie 10.6 Å apart. In that cell, at one mean-value k-point, away from Γ, VASP relaxed three starting distortions with PBEsol, in which none bound the electron, and then the likeliest of them with r²SCAN. In r²SCAN, at that k-point, the undistorted cell's lowest empty orbital is 41% on Se, 34% on Be and 24% on Zn, counting only what lies within spheres about the atoms, which would miss much of it if it is s-like.", "No self-trapped electron was found. From the likeliest starting structure it spread too far to count as localised in both functionals, even when the forces that it exerts on the atoms were artificially increased. So the trapping energy is given as 0. A large polaron, wider than the cell, isn't ruled out."]}, "run_times": {"this_property": ["Our DFT code, r²SCAN single point (8 atoms, 54 k-points): 6 s on 4 vCPUs (AMD EPYC).", "Our DFT code, r²SCAN DFPT Γ-point phonons, permittivity and Born charges with their ground state (8 atoms, 54 k-points, further k-points of its own for the field's response): 44 s on 4 vCPUs (AMD EPYC)."]}}